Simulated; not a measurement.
{"formula": "BaO", "space_group": "P6_3/mmc", "property": "refractive index and optical absorption", "method": {"name": "r²SCAN+rVV10 by independent particles, moved to HSE06's gap, without excitons, local fields, phonons or spin–orbit coupling", "program": "dft", "known_error": "In our tests on 54 crystals with direct gaps over 1.2 eV, it missed the refractive index measured below the gap by 3% on average, while Abbe numbers were about a quarter too high, and absorption near the edge was often only half the measured."}, "notes": ["The onsets share the error of HSE06's gap. In our tests on 150 semiconductors to which it gave 1 to 4 eV, HSE06 missed the measured gap by 0.3 eV on average, and was up to about 1 eV too narrow in ionic ones.", "The remaining notes are on the crystal's structure and ground state.", "A crystal with this formula and space group has been made, but this one began from another, predicted structure, and needn't have the same arrangement of atoms.", "The gap in r²SCAN+rVV10 is typically 20 to 30% too narrow, by our tests."], "structure": {"cell": {"a": 4.519, "c": 5.553}, "sites": [["Ba", "2c", "1/3", "2/3", 0.25], ["O", "2d", "1/3", "2/3", 0.75]], "relaxed_in": "r²SCAN+rVV10", "starting_structure": "a calculated one from the Alexandria database"}, "values": {"refractive_index_at_long_wavelengths": 1.84, "electronic_permittivity": 3.39, "refractive_index_at_589_nm": 1.88, "refractive_index_at_589_nm_by_polarisation": {"across c": 1.91, "along c": 1.84}, "birefringence_at_long_wavelengths": 0.061, "birefringence_at_589_nm": 0.069, "abbe_number": 27, "onset_of_direct_absorption_at_1_per_μm_eV": 4.1, "onset_above_band_gap_eV": 0.61, "onset_of_direct_absorption_at_10_per_μm_eV": 5.14, "direct_absorption_at_589_nm_per_μm": 0, "efficiency_of_an_ideal_solar_cell_0.5_μm_thick_by_direct_absorption_percent": 0.0}, "measured": ["Measured on BaO (Fm-3m): electronic permittivity 3.83.", "Measured on BaO (Fm-3m): electronic permittivity 4 (298 K).", "Measured on BaO (Fm-3m): electronic permittivity 3.9 (square of refractive index).", "Measured on BaO (rock-salt, Fm-3m): refractive index 1.98 (at 589 nm).", "Measured on BaO (Fm-3m): refractive index 1.98 (at 589 nm, made by fusion).", "Measured on BaO (Fm-3m): refractive index 1.98 (at 589.3 nm, 293 K).", "Measured on BaO (Fm-3m): refractive index 1.883 (long-wavelength limit, n infinity).", "Measured on BaO (halite type, Fm-3m): refractive index 1.958 (at 589 nm)."], "ground_state": {"method": "r²SCAN+rVV10", "program": "dft", "energy_above_hull_meV_per_atom": 69, "magnetic_order": "none"}, "notes_on_the_results": {"notes": ["Every transition is moved up by 1.11 eV, which makes the least direct gap 3.50 eV, as in HSE06. That is also its band gap, to within 0.02 eV.", "The transition across r²SCAN+rVV10's least direct gap, at Γ, is forbidden or nearly so: its Kane energy 2|p|²/m is under 0.01 eV. The first transition at that point whose mean Kane energy is 1 eV or more lies 1.54 eV higher.", "Direct absorption that is under 1 per μm, but can still matter in a thick piece, begins at the least direct gap of 3.50 eV.", "Some polarisation reaches 1 per μm at 4.06 eV, and at 4.32 eV all of them do, a spread of 0.26 eV. By axis, it is first reached at 4.32 eV across c and 4.06 eV along c.", "Up to 10 eV, the mean ε₂, smoothed by 0.1 eV, has peaks of 4.6 at 5.9 eV and 5.8 at 9.8 eV.", "The remaining notes are on the crystal's structure and ground state.", "The crystal lies 69 meV per atom above another structure of this formula, a measured one (COD 9008599) in space group Fm-3m."]}, "run_times": {"this_property": ["HSE06 single point with band energies (4 atoms, 100 k-points, bands at 3 k-points): 6 s on 16 vCPUs (AMD EPYC).", "r²SCAN+rVV10 single point with independent-particle optics (4 atoms, 180 k-points, 45 bands, k·p interpolation between the k-points): 22 s on 4 vCPUs (AMD EPYC).", "r²SCAN+rVV10 single point with independent-particle optics (4 atoms, 180 k-points, 1 k-point for the optics, 18 empty bands): 7 s on 4 vCPUs (AMD EPYC).", "Together these used 3.5 vCPU-minutes."]}}